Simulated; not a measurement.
{"formula": "Mn2AlC", "space_group": "P6_3/mmc", "property": "Bader charges", "method": {"name": "r²SCAN, with Bader's analysis of the density", "program": "our DFT code", "known_error": "In our tests on over 100 crystals, our DFT code's and VASP's mean charges of an element differed by 0.01 e in the median, and by about 0.3 e at most, in perchlorates, where our DFT code's match a calculation with all the electrons."}, "notes": ["A Bader charge is not an oxidation state: in a salt it's usually smaller, and in an alloy it also counts how the atoms share the space.", "Our own script averages the atoms' charges, and gives any maximum of the density on a bond between two like atoms of a non-metal or metalloid to those atoms.", "Electrons between the atoms, as in an electride, count as an atom's unless the density has a maximum there.", "The remaining notes are on the crystal's structure and ground state.", "r²SCAN can give a metal moments that are too large, or that the real one lacks, and can choose the wrong order."], "structure": {"cell": {"a": 2.854, "c": 12.805}, "sites": [["Mn", "4f", "1/3", "2/3", 0.5851], ["Al", "2c", "1/3", "2/3", 0.25], ["C", "2a", 0, 0, 0]], "relaxed_in": "r²SCAN", "starting_structure": "a calculated one, made by putting other elements into a structure from the Materials Project or the Crystallography Open Database and relaxing it with the learned potential PET-OMat"}, "values": {"mean_charges_e": {"Mn": 0.51, "Al": 0.33, "C": -1.34}, "mean_basin_volumes_Å3": {"Mn": 11.1, "Al": 13.7, "C": 9.2}}, "ground_state": {"method": "r²SCAN", "program": "our DFT code", "energy_above_hull_meV_per_atom": 0, "magnetic_order": "antiferromagnetic"}, "run_times": {"this_property": ["Our DFT code, r²SCAN single point with Bader charges (8 atoms, 1,156 k-points, spin-polarised): 20 s on 16 vCPUs (AMD EPYC)."]}}